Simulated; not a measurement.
{"formula": "YCoAl5", "space_group": "P4/mmm", "property": "optical response and colour of a metal", "method": {"name": "r²SCAN", "program": "dft", "known_error": "In our tests on 21 metals, its reflectance near 633 nm missed the measured one by 4 percentage points in the median, but by 19 to 28 in copper, TiN and AuAl₂, and in an earlier test by 38 in VN."}, "notes": ["The spectrum is that of independent particles, without local fields or spin–orbit coupling. The free electrons' damping isn't calculated, but taken as 0.1 eV. The transitions between bands are smeared by 0.1 eV, and their lifetimes, which would smooth peaks and dips, are left out.", "A reflectance is a flat surface's at normal incidence, and the colour is that of its mirror reflection in daylight. They and ε are means over polarisations. The film is free-standing and has that mean ε, and the sunlight is AM1.5G. The sphere is far smaller than the wavelength, and a value for a range is a mean over photon energy. The dip is the lowest clear local minimum from 390 to 750 nm, and its place is only rough.", "The lowest plasmon is taken as the first energy at which ε₁ rises through zero with an ε₂ under 2, or under 5 if that zero is sharp. The strongest peak of energy loss can lie far higher. Over 8 eV ε₁ often grazes zero, so the plasmon can be many eV wide, and another zero could have counted. Its energy hasn't been tested against measurement.", "The remaining notes are on the crystal's structure and ground state.", "r²SCAN puts the magnetic metals Cr, Fe and Co too low in energy beside many of their compounds, so one that has been made can seem unstable, most of all where that element is among its competing phases."], "structure": {"cell": {"a": 4.18, "c": 6.837}, "sites": [["Y", "1a", 0, 0, 0], ["Co", "1b", 0, 0, 0.5], ["Al", "1c", 0.5, 0.5, 0], ["Al", "4i", 0, 0.5, 0.3127]], "relaxed_in": "r²SCAN", "starting_structure": "a calculated one from the Alexandria database"}, "values": {"unscreened_plasma_energy_of_free_electrons_eV": 4.48, "least_unscreened_plasma_energy_over_polarisations_eV": 2.91, "polarisation_of_plasmon_and_onset": "across c", "lowest_plasmon_eV": 15.79, "interband_onset_eV": null, "reflectance_percent": {"450 nm": 54, "550 nm": 48, "633 nm": 49, "650 nm": 50}, "permittivity_at_633_nm": {"ε1": 4.7, "ε2": 19}, "dip_in_reflectance": {"wavelength_nm": 580, "reflectance_percent": 47}, "interband_ε2": {"0.5 eV": 24, "0.75 eV": 24, "1 eV": 18, "1.25 eV": 19, "1.5 eV": 21, "2 eV": 18, "3 eV": 17, "5 eV": 10}, "colour_CIELAB": {"L*": 75, "a*": 1, "b*": -5, "C*": 5}, "sunlight_absorbed_by_an_opaque_piece_percent": 46, "daylight_through_a_10_nm_film_percent": 23, "width_of_hyperbolic_range_eV": 0.0, "absorption_of_a_small_sphere_in_water_um2_per_um3": {"400 to 700 nm": 12, "700 to 1350 nm": 6.2}, "mean_interband_ε2_from_800_to_2500_nm": 21}, "ground_state": {"method": "r²SCAN", "program": "dft", "energy_above_hull_meV_per_atom": 12, "magnetic_order": "none"}, "notes_on_the_results": {"notes": ["The free electrons' plasma energy is 4.48 eV (5.1 across c and 2.9 along c). The plasmon is given for light polarised across c, where the crystal conducts best. That polarisation's ε₁ first rises through zero at 1.21 eV, but with an ε₂ of 16 that is too damped to count as a plasmon. The lowest zero that is sharp, or has little loss, is the plasmon at 15.79 eV.", "Up to 8 eV, the mean ε₂ of the transitions between bands has a local peak of 22 at 2.7 eV. For light polarised across c, the ε₂ of the transitions between bands is already over 1 at 0.3 eV, the lowest energy that is looked at, so no onset is given. A clear window, in which it stays under 1 just above the plasmon, is looked for only where the plasmon lies under 5 eV.", "At 633 nm, depending on the polarisation, it reflects 46% across c and 55% along c, a contrast of 9 points.", "The absorption of a small sphere of it in water has no strong, clear peak between 0.5 and 5 eV, but rises to 52 μm² per μm³ by 5 eV. The sphere's plasmon needs ε₁ near −3.5 and a small ε₂.", "From 2.69 eV to 3.59 eV, ε₁ is negative for one polarisation and positive for another, and that is the widest of several such stretches. But to count as hyperbolic it has to be larger in size than ε₂ in both, and no such range is 0.05 eV wide. Within that stretch it comes nearest at 3.12 eV, where ε is 2.3 + 16i across c and −5.0 + 18i along c."]}, "run_times": {"this_property": ["r²SCAN single point with independent-particle optics (7 atoms, 512 k-points, 69 bands, k·p interpolation between the k-points): 49 s on 4 vCPUs (AMD EPYC)."]}}